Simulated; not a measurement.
{"formula": "Na3Y2AcTe6", "space_group": "C2/m", "property": "relaxed structure and formation energy", "method": {"name": "r²SCAN+rVV10", "program": "dft", "known_error": "On compounds with a large volume per atom in our tests, it missed measured formation enthalpies by 0.06 eV per atom and volumes by 1.7% on average."}, "notes": ["A learned potential took the relaxation's first steps, and DFT finished it. No distortion of lower symmetry was looked for, except any that an order of spins or orbitals brings, so the crystal may be unstable against one.", "The values with spin–orbit coupling rest on a further run, with no atom moved. All the others leave it out.", "The hull is built from a list of measured and predicted phases of these elements, in the same method. Most of those were relaxed by a learned potential and then loosely by DFT, which in a few left the potential's cell as it was.", "In our tests the cohesive energies of 22 transition metals missed by 0.4 eV per atom on average, and a compound carries its elements' errors in proportion.", "A label such as Na1 counts that element's sites, in the structure's order.", "The formation energy is relative to bcc Na, hcp Y (ferromagnetic in r²SCAN+rVV10, unlike the real metal; the moments lower that metal by about 40 meV per Y atom), fcc Ac and trigonal Te.", "Our list of phases has no other structure of this formula, so none was compared.", "Actinium has no stable isotope, so this crystal is radioactive.", "The gap in r²SCAN+rVV10 is typically 20 to 30% too narrow, by our tests.", "With spin–orbit coupling a gap in r²SCAN+rVV10 is usually too narrow, so it needn't be nearer the real one than the gap without."], "values": {"formation_energy_eV_per_atom": -1.591, "energy_above_hull_meV_per_atom": 11, "cohesive_energy_eV_per_atom": 4.17, "band_gap_eV": 1.7, "gap_is_direct": false, "least_direct_gap_eV": 2.12, "density_g_per_cm3": 5.22, "volume_Å3_per_atom": 32.87, "magnetic_order": "none", "formation_energy_with_spin_orbit_eV_per_atom": -1.583, "band_gap_with_spin_orbit_eV": 1.43, "least_direct_gap_with_spin_orbit_eV": 1.99, "dimensions_of_bonding": 3, "is_polar": false, "nearest_neighbours_Å": {"Y–Te": 3.1, "Na–Te": 3.13, "Ac–Te": 3.28}, "neighbours": {"Na1": "6 Te (2 at 3.13 and 4 at 3.30 Å) [NaTe₆ octahedron, angles 86 to 94°]", "Na2": "6 Te (2 at 3.17, 2 at 3.25 and 2 at 3.32 Å) [NaTe₆ octahedron, angles 85 to 95°]", "Y": "6 Te (2 at 3.10, 2 at 3.11 and 2 at 3.12 Å) [YTe₆ octahedron, angles 86 to 94°]", "Ac": "6 Te (4 at 3.28 and 2 at 3.29 Å) [AcTe₆ octahedron, angles 87 to 93°]", "Te1": "2 Y at 3.12 Å, 3 Na (1 at 3.13 and 2 at 3.25 Å) and 1 Ac at 3.29 Å", "Te2": "2 Y at 3.10 and 3.11 Å, 3 Na (1 at 3.17, 1 at 3.30 and 1 at 3.32 Å) and 1 Ac at 3.28 Å"}, "lowest_mixture_of_other_formulas": [{"formula": "NaYTe2", "space_group": "R-3m", "share_of_atoms": 0.667, "formation_energy_eV_per_atom": -1.577, "structure_is_by_analogy": true}, {"formula": "NaAcTe2", "space_group": "R-3m", "share_of_atoms": 0.333, "formation_energy_eV_per_atom": -1.651, "structure_is_by_analogy": true}], "energy_above_that_mixture_meV_per_atom": 11}, "structure": {"cell": {"a": 7.825, "b": 13.562, "c": 7.886, "beta": 109.48}, "sites": [["Na", "2a", 0, 0, 0], ["Na", "4g", 0, 0.3385, 0], ["Y", "4h", 0, 0.1676, 0.5], ["Ac", "2d", 0, 0.5, 0.5], ["Te", "4i", 0.2287, 0, 0.7409], ["Te", "8j", 0.2431, 0.1759, 0.2591]], "relaxed_in": "r²SCAN+rVV10", "before_relaxation": {"source": "a calculated one from the Alexandria database", "space_group": "C2/m", "cell": {"a": 7.876, "b": 13.652, "c": 8.024, "beta": 109.28}, "sites": [["Na", "2a", 0, 0, 0], ["Na", "4g", 0, 0.338, 0], ["Y", "4h", 0, 0.1676, 0.5], ["Ac", "2d", 0, 0.5, 0.5], ["Te", "4i", 0.2277, 0, 0.7373], ["Te", "8j", 0.2445, 0.1757, 0.2629]]}}, "notes_on_the_results": {"notes": ["Through its 6 Te, each Na shares edges with 6 Na, 4 Y and 2 Ac, and corners with 4 Y and 2 Ac. Through its 6 Te, Y shares edges with 6 Na, 3 Y and 3 Ac, and corners with 6 Na. Through its 6 Te, Ac shares edges with 6 Na and 6 Y, and corners with 6 Na.", "No moments survive from a start with parallel spins.", "The band gap is indirect, from Γ to the zone-boundary point k = (0, 1, 0). The least direct gap lies at a point near k = (0, 0.79, 0). Here k is in the reciprocal axes of the conventional cell."]}, "run_times": {"relaxation_and_ground_state": ["The learned potential PET-MAD, first guess at the structure, which DFT may not use (12 atoms): 10 s on 4 vCPUs (AMD EPYC).", "r²SCAN+rVV10 single point, 2 runs (12 atoms, 3×3×3 k-mesh): 43 s and 1.8 min (spin-polarised) on 4 vCPUs (Intel Xeon).", "r²SCAN+rVV10 single point (12 atoms, 108 k-points): 25 s on 16 vCPUs (Intel Xeon).", "r²SCAN+rVV10 relaxation (12 atoms, 3×3×3 k-mesh, 5 steps): 57 s on 16 vCPUs (Intel Xeon).", "r²SCAN+rVV10 single point with band energies, 3 runs (12 atoms, 3×3×3 k-mesh): from 23 s (bands at 81 k-points) to 36 s (bands at 52 k-points) on 16 vCPUs (Intel Xeon), summing to 84 s.", "r²SCAN+rVV10+SOC single point with band energies, 2 runs (12 atoms, 3×3×3 k-mesh): 1.8 min (bands at 12 k-points) and 16 min (with a search for the band edges over many further k-points) on 16 vCPUs (Intel Xeon).", "Together these used 5.7 vCPU-hours."]}}